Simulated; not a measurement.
{"formula": "CaPdSeO6", "space_group": "P312", "property": "Seebeck coefficient against doping and temperature", "of": {"carriers": "electrons"}, "method": {"name": "Boltzmann equation at a constant relaxation time, on r²SCAN's bands with spin–orbit coupling", "program": "The DFT code and BoltzTraP2 26.3.1", "known_error": "In our only tests with gaps over 1 eV in r²SCAN, on three oxides and TiCoSb, whose gaps reach 2.2 eV, it fell short of all 14 measured coefficients, typically by a third."}, "notes": ["BoltzTraP2 interpolated the bands from 65 k-points that symmetry leaves distinct, and misses further points near the edges by about 1 meV.", "Each mass is that of one parabolic band with as many electrons and the same conductivity or Seebeck coefficient.", "The values without an axis are for grains of all orientations side by side.", "While one sign of carrier conducts, the coefficient depends on how the relaxation time changes with energy, and not on its length. The second set of values has scattering in proportion to the density of states, which in doped crystals missed measurements by more, nearly always falling short, and sometimes had the wrong sign.", "Doping only moves the Fermi level in the static crystal's bands, which is crude at 10²¹ per cm³. Phonon drag and polarons are left out, and whether the crystal can be so doped or so heated isn't calculated.", "The remaining notes are on the crystal's structure and ground state.", "In our tests on compounds of Rh, Ir, Pd, Pt or Au with oxygen or a halogen, the gap in r²SCAN was typically 30 to 50% narrower than HSE06's, which may itself be too wide."], "caution": "Some of these results are doubtful; see the notes after them.", "values": {"net_doping_per_cm3": [1e+18, 1e+19, 1e+20, 1e+21], "seebeck_coefficient_microvolt_per_K": {"300 K": [-721, -523, -327, -151], "600 K": [-802, -603, -405, -210], "900 K": [-832, -634, -435, -237]}, "seebeck_coefficient_with_scattering_by_density_of_states_microvolt_per_K": {"300 K": [-640, -442, -251, -93], "600 K": [-751, -553, -356, -173], "900 K": [-803, -605, -407, -215]}, "seebeck_coefficient_by_axis_microvolt_per_K": {"a": {"300 K": [-724, -526, -331, -154], "600 K": [-805, -607, -409, -214], "900 K": [-835, -637, -438, -240]}, "c": {"300 K": [-699, -501, -306, -127], "600 K": [-775, -577, -379, -184], "900 K": [-807, -609, -410, -212]}}, "conductivity_over_relaxation_time_1e18_per_ohm_m_s": {"300 K": [0.0078, 0.078, 0.77, 7.2], "600 K": [0.0063, 0.063, 0.62, 5.9], "900 K": [0.0051, 0.051, 0.51, 4.9]}, "conductivity_over_relaxation_time_by_axis_1e18_per_ohm_m_s": {"a": {"300 K": [0.0099, 0.099, 0.99, 9.4], "600 K": [0.0083, 0.083, 0.82, 7.9], "900 K": [0.0069, 0.069, 0.69, 6.6]}, "c": {"300 K": [0.0034, 0.034, 0.33, 2.8], "600 K": [0.0022, 0.022, 0.22, 2.0], "900 K": [0.0016, 0.016, 0.16, 1.5]}}, "fermi_level_above_the_conduction_band_bottom_eV": {"300 K": [-0.15, -0.09, -0.02, 0.05], "600 K": [-0.36, -0.24, -0.12, 0.01], "900 K": [-0.59, -0.41, -0.23, -0.04]}, "conductivity_mass_in_electron_masses": {"300 K": [3.6, 3.6, 3.7, 3.9], "600 K": [4.5, 4.5, 4.5, 4.8], "900 K": [5.5, 5.5, 5.5, 5.8]}, "seebeck_mass_in_electron_masses": {"300 K": [5.8, 5.8, 5.9, 6.1], "600 K": [5.4, 5.4, 5.4, 5.3], "900 K": [4.6, 4.6, 4.6, 4.4]}, "highest_power_factor_over_relaxation_time_1e10_W_per_m_K2_s": {"300 K": 16, "600 K": 26, "900 K": 27}, "doping_at_that_power_factor_per_cm3": {"300 K": 1e+21, "600 K": 1e+21, "900 K": 1e+21}, "seebeck_coefficient_at_that_power_factor_microvolt_per_K": {"300 K": -151, "600 K": -210, "900 K": -237}, "gap_of_these_bands_eV": 2.09}, "structure": {"cell": {"a": 4.998, "c": 5.026}, "sites": [["Ca", "1a", 0, 0, 0], ["Pd", "1d", "1/3", "2/3", 0.5], ["Se", "1f", "2/3", "1/3", 0.5], ["O", "6l", 0.3812, 0.0272, 0.7058]], "relaxed_in": "r²SCAN", "starting_structure": "a calculated one from the Alexandria database"}, "ground_state": {"method": "r²SCAN", "program": "dft", "energy_above_hull_meV_per_atom": 60, "magnetic_order": "none"}, "notes_on_the_results": {"notes": ["The bands have a gap of 2.09 eV, against a gap of 2.13 eV without spin–orbit coupling.", "Within 0.3 eV of their bottom, the conduction bands have minima at a point near k = (0.67, −0.33, 0.22) (2 valleys). Here k is in the reciprocal axes of the conventional cell. Valleys with a barrier of under 15 meV between them count as one.", "The highest power factor is sought among the dopings of 10¹⁷ to 10²¹ per cm³ that give the coefficient the carriers' own sign, and leave the Fermi level within 0.5 eV of the gap. At 300, 600 and 900 K it is still rising at one of those limits."]}, "run_times": {"this_property": ["r²SCAN+SOC single point with band energies, 2 runs (9 atoms, 96 k-points): 9 s (bands at 32 k-points) and 22 s (bands at 65 k-points) on 16 vCPUs.", "BoltzTraP2, band interpolation and Boltzmann transport (9 atoms, 16 bands, 65 irreducible k-points): 8 s on 4 vCPUs (Intel Xeon).", "BoltzTraP2, band interpolation and search for valleys (9 atoms, 16 bands, 65 irreducible k-points): 2 s on 4 vCPUs (Intel Xeon).", "Together these used 8.9 vCPU-minutes."]}}